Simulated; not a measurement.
{"material": "Ba(110) on N-ended Ti₃AlN(001) (antiperovskite structure)", "family": "metal films on conducting carbides and nitrides", "design": {"metal": "Ba(110)", "substrate": "Ti3AlN(001):N"}, "interface": "Ba(110) on N-ended Ti₃AlN(001) (antiperovskite structure)", "metal_structure": "bcc", "model": "A clean film on a clean face, at 0 K. It is strained to a common cell with at least six of its atoms to a layer, and never to a smaller one or a multiple of that, even where the two lattices match, so it usually meets the face at many different sites. The work of adhesion is the work to part them, or twice the metal's surface energy if that is less. The contact angle follows from it by the Young–Dupré equation.", "method": "r²SCAN+rVV10 with PAW at 450 eV, in the DFT code. The learned potential PET-MAD searched for the face's reconstruction and the film's placing, and DFT relaxed the lowest that it found, with the ceramic's lower half held and the film's outer layers rigid. There is no dipole correction. Each material's crystal and surface energy, and an insulator's band edges, were calculated once beforehand, and aren't among this design's timed runs.", "check_against_measurements": {"summary": "The work of adhesion was compared with published wetting, mostly read at second hand (Samsonov 1980, Xiao 1996, Nicholas 1998, Frage 2002, and others). Nearly all is of liquid drops, whose works were divided by 0.78, the median ratio of the liquids' measured tensions to the calculated surface energies. Only six pairs on these crystals were scored, too few for a verdict. Changes between Ag, Cu, Co and Ni on TiN were 0.89 J/m² off, against 1.68 for predicting none. The one change of substrate was 2.7 J/m² off, against a single doubtful angle for Co on ZrN, so the least change is supported only for a change of metal. On TiN and TiC, Ag, Cu, Co and Sn came out 0.5 to 1.2 J/m² too high. Pairs that reacted in the laboratory or were disputed were left out, though some are allowed here, such as Co on TiC. The angle was not scored, and the height is unchecked. Those six are all on the rock salt structure. Two that were found later, Cu on Mo₂C and Ag on Ti₂SnC, were missed by 0.1 and 0.2 J/m². The second was calculated to wet fully, so its value is just twice silver's surface energy. The other structures are unchecked, as are films of Sb, Bi and compounds.", "properties": {"work of adhesion": {"bar": "missed, with an error in a change of 1.30 J/m² where at most 0.45 was allowed, on 4 independent changes where 8 were needed", "least_change_taken_as_resolved": "1.5 J/m²"}}}, "known_limit": "The work to part is the strained film's, while the metal's surface energy is the unstrained one. The contact angle, the cap on the work of adhesion and any interface energy therefore mix the two, and may be biased where the strain changes the film's area by over 5%, as it does in this cell. The size of that bias wasn't calculated.", "warnings": ["This face's ending names its highest atoms, or an ionic crystal's highest cation, which needn't make up its whole outer plane."], "caution": "Some of these results are doubtful; see the notes after them.", "work_of_adhesion_J_per_m2": 0.8, "work_to_part_J_per_m2": 1.44, "work_to_part_before_sides_relax_J_per_m2": 1.61, "work_to_part_by_PET_MAD_J_per_m2": 1.14, "contact_angle_degrees": 0, "metal_surface_energy_J_per_m2": 0.4, "ceramic_surface_energy_mean_of_both_faces_J_per_m2": 2.02, "first_layer_above_highest_ceramic_atom_angstrom": 2.68, "first_layer_to_nearest_ceramic_atom": {"Ba–Ti": {"least_angstrom": 3.45, "mean_angstrom": 3.53}, "Ba–Al": {"least_angstrom": 5.47, "mean_angstrom": 5.56}, "Ba–N": {"least_angstrom": 2.7, "mean_angstrom": 2.72}}, "in_the_top_angstrom_of_a_cell_of_the_bare_face": "1 N and 2 Ti", "area_angstrom2": 134.8, "film_principal_strains": [0.0107, -0.0603], "angle_as_laid_between_film_shortest_in_plane_bond_and_face_shortest_repeat_degrees": 14.0, "k_mesh": [3, 2, 1], "crystals": ["Ti₃AlN is indexed in Pm-3m, with a = 4.105 Å, as DFT relaxed it. It started from the Materials Project's entry mp-10675, which PET-MAD relaxed first."], "registry": "Every atom of the first layer ends atop one N of the ceramic, within 0.43 Å sideways.", "structure_relaxed_by_PET_MAD": {"cell_angstrom": [[-8.209, 0.0, 0.0], [-4.105, -16.419, 0.0], [0.0, 0.0, 30.97]], "elements": ["Ti", "Ti", "Ti", "Ti", "Ti", "Ti", "Ti", "Ti", "Al", "Al", "Al", "Al", "Al", "Al", "Al", "Al", "Ti", "Ti", "Ti", "Ti", "Ti", "Ti", "Ti", "Ti", "Ti", "Ti", "Ti", "Ti", "Ti", "Ti", "Ti", "Ti", "N", "N", "N", "N", "N", "N", "N", "N", "Ti", "Ti", "Ti", "Ti", "Ti", "Ti", "Ti", "Ti", "Al", "Al", "Al", "Al", "Al", "Al", "Al", "Al", "Ti", "Ti", "Ti", "Ti", "Ti", "Ti", "Ti", "Ti", "Ti", "Ti", "Ti", "Ti", "Ti", "Ti", "Ti", "Ti", "N", "N", "N", "N", "N", "N", "N", "N", "Ba", "Ba", "Ba", "Ba", "Ba", "Ba", "Ba", "Ba", "Ba", "Ba", "Ba", "Ba", "Ba", "Ba", "Ba", "Ba", "Ba", "Ba", "Ba", "Ba", "Ba", "Ba", "Ba", "Ba", "Ba", "Ba", "Ba", "Ba", "Ba", "Ba", "Ba", "Ba"], "positions_angstrom": [[-6.157, -10.261, 5.5], [-6.157, -6.157, 5.5], [-6.157, -2.052, 5.5], [-10.262, -10.261, 5.5], [-2.052, -6.157, 5.5], [-2.052, -2.052, 5.5], [-6.157, -14.366, 5.5], [-10.262, -14.366, 5.5], [-8.209, -12.314, 5.521], [-8.209, -8.209, 5.521], [-8.209, -4.104, 5.521], [-4.104, -12.314, 5.521], [-4.104, -8.209, 5.521], [-4.104, -4.104, 5.521], [-8.209, -16.418, 5.521], [-12.314, -16.418, 5.521], [-6.157, -12.314, 7.528], [-6.157, -8.209, 7.528], [-6.157, -4.105, 7.528], [-10.262, -12.314, 7.528], [-2.052, -8.209, 7.528], [-2.052, -4.105, 7.528], [-2.052, 0.0, 7.528], [-6.157, 0.0, 7.528], [-8.209, -10.262, 7.528], [-8.209, -6.157, 7.528], [-8.209, -2.052, 7.528], [-4.105, -10.262, 7.528], [-4.105, -6.157, 7.528], [-4.105, -2.052, 7.528], [-8.209, -14.366, 7.528], [-4.105, -14.366, 7.528], [-6.157, -10.262, 7.528], [-6.157, -6.157, 7.528], [-6.157, -2.052, 7.528], [-10.262, -10.262, 7.528], [-2.052, -6.157, 7.528], [-2.052, -2.052, 7.528], [-6.157, -14.366, 7.528], [-10.262, -14.366, 7.528], [-6.192, -10.258, 9.611], [-6.126, -6.158, 9.608], [-6.142, -2.051, 9.608], [-10.274, -10.262, 9.598], [-2.024, -6.15, 9.599], [-2.037, -2.06, 9.61], [-6.17, -14.369, 9.61], [-10.271, -14.359, 9.606], [-8.226, -12.311, 9.618], [-8.198, -8.213, 9.611], [-8.184, -4.095, 9.611], [-4.128, -12.318, 9.609], [-4.114, -8.213, 9.603], [-4.083, -4.098, 9.614], [-4.1, 0.0, 9.614], [0.002, 0.001, 9.615], [-6.199, -12.327, 11.528], [-6.146, -8.209, 11.577], [-6.114, -4.107, 11.538], [-10.295, -12.295, 11.522], [-2.058, -8.198, 11.506], [-2.008, -4.134, 11.542], [-2.041, -0.024, 11.524], [-6.155, 0.018, 11.518], [-8.268, -10.248, 11.54], [-8.133, -6.154, 11.461], [-8.18, -2.057, 11.531], [-4.175, -10.272, 11.485], [-4.033, -6.168, 11.47], [-4.074, -2.054, 11.528], [-8.226, -14.373, 11.529], [-4.128, -14.364, 11.528], [-6.21, -10.27, 11.836], [-6.09, -6.152, 11.833], [-6.13, -2.04, 11.813], [-10.323, -10.25, 11.792], [-1.981, -6.165, 11.821], [-2.025, -2.068, 11.825], [-6.175, -14.382, 11.825], [-10.28, -14.35, 11.812], [-17.54, -22.476, 14.505], [-14.208, -18.76, 14.579], [-18.324, -18.249, 14.528], [-19.028, -26.797, 14.588], [-14.975, -26.437, 14.463], [-21.582, -22.843, 14.523], [-18.581, -31.034, 14.58], [-22.68, -30.513, 14.526], [-19.428, -20.258, 18.295], [-15.881, -17.824, 18.443], [-12.123, -16.107, 18.313], [-21.889, -25.986, 18.472], [-18.234, -24.322, 18.368], [-14.884, -21.926, 18.457], [-20.837, -30.102, 18.457], [-17.084, -28.395, 18.311], [-17.043, -21.049, 21.929], [-13.451, -18.996, 21.929], [-18.069, -16.944, 21.929], [-19.608, -27.206, 21.929], [-16.017, -25.154, 21.929], [-20.635, -23.101, 21.929], [-18.582, -31.311, 21.929], [-23.2, -29.258, 21.929], [-19.352, -20.023, 25.47], [-15.76, -17.97, 25.47], [-12.169, -15.918, 25.47], [-21.917, -26.18, 25.47], [-18.326, -24.127, 25.47], [-14.734, -22.075, 25.47], [-20.891, -30.284, 25.47], [-17.3, -28.232, 25.47]]}, "structure_relaxed_by_DFT": {"cell_angstrom": [[-8.209, 0.0, 0.0], [-4.105, -16.419, 0.0], [0.0, 0.0, 30.97]], "elements": ["Ti", "Ti", "Ti", "Ti", "Ti", "Ti", "Ti", "Ti", "Al", "Al", "Al", "Al", "Al", "Al", "Al", "Al", "Ti", "Ti", "Ti", "Ti", "Ti", "Ti", "Ti", "Ti", "Ti", "Ti", "Ti", "Ti", "Ti", "Ti", "Ti", "Ti", "N", "N", "N", "N", "N", "N", "N", "N", "Ti", "Ti", "Ti", "Ti", "Ti", "Ti", "Ti", "Ti", "Al", "Al", "Al", "Al", "Al", "Al", "Al", "Al", "Ti", "Ti", "Ti", "Ti", "Ti", "Ti", "Ti", "Ti", "Ti", "Ti", "Ti", "Ti", "Ti", "Ti", "Ti", "Ti", "N", "N", "N", "N", "N", "N", "N", "N", "Ba", "Ba", "Ba", "Ba", "Ba", "Ba", "Ba", "Ba", "Ba", "Ba", "Ba", "Ba", "Ba", "Ba", "Ba", "Ba", "Ba", "Ba", "Ba", "Ba", "Ba", "Ba", "Ba", "Ba", "Ba", "Ba", "Ba", "Ba", "Ba", "Ba", "Ba", "Ba"], "positions_angstrom": [[-6.157, -10.261, 5.5], [-6.157, -6.157, 5.5], [-6.157, -2.052, 5.5], [-10.262, -10.261, 5.5], [-2.052, -6.157, 5.5], [-2.052, -2.052, 5.5], [-6.157, -14.366, 5.5], [-10.262, -14.366, 5.5], [-8.209, -12.314, 5.521], [-8.209, -8.209, 5.521], [-8.209, -4.104, 5.521], [-4.104, -12.314, 5.521], [-4.104, -8.209, 5.521], [-4.104, -4.104, 5.521], [-8.209, -16.418, 5.521], [-12.314, -16.418, 5.521], [-6.157, -12.314, 7.528], [-6.157, -8.209, 7.528], [-6.157, -4.105, 7.528], [-10.262, -12.314, 7.528], [-2.052, -8.209, 7.528], [-2.052, -4.105, 7.528], [-2.052, 0.0, 7.528], [-6.157, 0.0, 7.528], [-8.209, -10.262, 7.528], [-8.209, -6.157, 7.528], [-8.209, -2.052, 7.528], [-4.105, -10.262, 7.528], [-4.105, -6.157, 7.528], [-4.105, -2.052, 7.528], [-8.209, -14.366, 7.528], [-4.105, -14.366, 7.528], [-6.157, -10.262, 7.528], [-6.157, -6.157, 7.528], [-6.157, -2.052, 7.528], [-10.262, -10.262, 7.528], [-2.052, -6.157, 7.528], [-2.052, -2.052, 7.528], [-6.157, -14.366, 7.528], [-10.262, -14.366, 7.528], [-6.168, -10.26, 9.573], [-6.142, -6.159, 9.572], [-6.148, -2.056, 9.568], [-10.267, -10.261, 9.566], [-2.047, -6.16, 9.568], [-2.046, -2.055, 9.568], [-6.16, -14.363, 9.571], [-10.265, -14.362, 9.566], [-8.215, -12.313, 9.566], [-8.203, -8.21, 9.569], [-8.191, -4.106, 9.563], [-4.121, -12.314, 9.564], [-4.108, -8.209, 9.57], [-4.093, -4.107, 9.568], [-4.101, -0.0, 9.565], [0.001, 0.001, 9.563], [-6.176, -12.32, 11.43], [-6.155, -8.208, 11.442], [-6.136, -4.092, 11.424], [-10.277, -12.302, 11.407], [-2.05, -8.215, 11.421], [-2.027, -4.12, 11.407], [-2.045, -0.013, 11.41], [-6.158, 0.016, 11.402], [-8.252, -10.264, 11.42], [-8.155, -6.152, 11.41], [-8.195, -2.054, 11.408], [-4.156, -10.267, 11.408], [-4.051, -6.156, 11.429], [-4.087, -2.054, 11.415], [-8.213, -14.369, 11.415], [-4.112, -14.363, 11.412], [-6.205, -10.266, 11.781], [-6.103, -6.146, 11.773], [-6.144, -2.033, 11.766], [-10.314, -10.26, 11.759], [-1.994, -6.168, 11.764], [-2.035, -2.069, 11.768], [-6.161, -14.38, 11.775], [-10.268, -14.35, 11.761], [-18.056, -22.467, 14.473], [-14.276, -18.715, 14.474], [-18.367, -18.262, 14.462], [-18.898, -26.7, 14.497], [-14.806, -26.591, 14.431], [-22.118, -22.747, 14.449], [-18.498, -30.957, 14.493], [-22.571, -30.566, 14.45], [-19.456, -20.186, 18.236], [-15.897, -17.87, 18.266], [-12.168, -16.047, 18.219], [-21.933, -26.069, 18.289], [-18.298, -24.276, 18.283], [-14.89, -21.988, 18.268], [-20.899, -30.157, 18.274], [-17.184, -28.353, 18.222], [-17.059, -21.058, 21.844], [-13.468, -19.006, 21.844], [-18.086, -16.954, 21.844], [-19.625, -27.215, 21.844], [-16.033, -25.163, 21.844], [-20.651, -23.111, 21.844], [-18.599, -31.32, 21.844], [-23.216, -29.268, 21.844], [-19.368, -20.032, 25.386], [-15.777, -17.98, 25.386], [-12.185, -15.927, 25.386], [-21.934, -26.189, 25.386], [-18.342, -24.137, 25.386], [-14.75, -22.084, 25.386], [-20.908, -30.294, 25.386], [-17.316, -28.241, 25.386]]}, "work_of_adhesion_is_capped": "The calculated work to part is larger than the metal's own work of cohesion, so the work of adhesion is the latter. The work to part is the interface's, and a margin of under about 0.1 J/m² doesn't settle which would break first.", "notes_on_the_results": {"warnings": ["The first layer's atoms have moved sideways against one another by 1.2 Å in rms, so that layer has turned or rearranged under the rest of the film, and the results are for that structure. In PET-MAD this placing takes 1.14 J/m² to part, against a median of 1.14 for all 16."]}, "run_times": ["search of a film's placings with PET-MAD (112 atoms): 141 s on 16 vCPUs (AMD EPYC).", "r²SCAN+rVV10 relaxation of a slab, 5 runs (32 to 112 atoms): 29 to 501 s each on 16 vCPUs (AMD EPYC, Intel Xeon)."]}